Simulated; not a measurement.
{"formula": "VSb3(PO4)6", "space_group": "P1", "property": "Mössbauer parameters", "of": {"nucleus": "121Sb"}, "method": {"name": "r²SCAN", "program": "dft", "known_error": "In our tests its isomer shifts missed 16 measured ones by 0.5 mm/s on average, and its quadrupole couplings missed 83 measured ones of various elements, three of them Sb's, by 10% in the median."}, "notes": ["The parameters are for atoms at rest. Velocities are for the γ ray of 37.13 keV. They are calculated without the U, on the structure and in the magnetic order that r²SCAN+U gave. The coupling is eQVzz, for the ground level's tabulated quadrupole moment Q of −543 mb (Stone, IAEA, INDC(NDS)-0833, 2021). A site's number counts its element's sites in the structure's order.", "The hyperfine field rests on the calculated magnetic order, leaves out its orbital and dipolar parts, and isn't given as a value. At Sb in Pd₂MnSb it was 15% too large (Phys. Rev. C 13, OSTI 7362589).", "The isomer shift is against InSb, from the density at the nucleus by a straight line that is fitted to the measured shifts of 16 sites. In our tests that line put InSb itself at +0.47 mm/s, and not at zero. How well it ranks similar crystals hasn't been tested.", "Spin–orbit coupling is left out, which can move the gradients at and beside Sb. In our tests it moved some heavy elements' by next to nothing, and Bi's in Bi₂Se₃ by over half.", "The gradients are those of the magnetic state, whose order, uneven filling of the orbitals or slight distortion can give a site a gradient or an asymmetry that the structure's symmetry forbids.", "The remaining notes are on the crystal's structure and ground state.", "In our tests on oxides, the gap in r²SCAN with a U missed measured ones by 0.5 eV on average, and was about as often too wide as too narrow.", "r²SCAN+U can choose the wrong magnetic order, or give one to a crystal that really has none.", "With a U, an order of the d orbitals can distort a crystal far more than it really does."], "caution": "The crystal's structure or ground state is in some doubt; see the notes after the results.", "values": {"sites": {"Sb1": {"isomer_shift_mm_per_s": 9.7, "quadrupole_coupling_mm_per_s": -0.14, "Vzz_1e21_V_per_m2": 0.31, "asymmetry": 0.5, "Vzz_axis": "at 38° to its shortest bond (to O)", "contact_hyperfine_field_T": null}, "Sb2": {"isomer_shift_mm_per_s": 9.63, "quadrupole_coupling_mm_per_s": 0.2, "Vzz_1e21_V_per_m2": -0.45, "asymmetry": 0.29, "Vzz_axis": "towards a neighbouring O", "contact_hyperfine_field_T": null}, "Sb3": {"isomer_shift_mm_per_s": 9.93, "quadrupole_coupling_mm_per_s": 1.08, "Vzz_1e21_V_per_m2": -2.46, "asymmetry": 0.1, "Vzz_axis": "at 50° to its shortest bond (to O)", "contact_hyperfine_field_T": null}}, "mean_isomer_shift_mm_per_s": 9.75}, "structure": {"cell": {"a": 8.294, "b": 8.297, "c": 8.869, "alpha": 117.85, "beta": 90.01, "gamma": 119.97}, "sites": [["V", "1a", 0, 0, 0], ["Sb", "1a", 0.207, 0.4169, 0.6265], ["Sb", "1a", 0.5064, 0.0146, 0.5234], ["Sb", "1a", 0.7136, 0.4292, 0.1452], ["P", "1a", 0.1026, 0.5003, 0.3243], ["P", "1a", 0.3151, 0.2146, 0.8228], ["P", "1a", 0.3944, 0.2181, 0.3231], ["P", "1a", 0.6065, 0.9228, 0.8233], ["P", "1a", 0.8215, 0.9262, 0.3225], ["P", "1a", 0.8972, 0.5049, 0.8224], ["O", "1a", 0.0174, 0.0939, 0.4777], ["O", "1a", 0.033, 0.4225, 0.7749], ["O", "1a", 0.0559, 0.3007, 0.1537], ["O", "1a", 0.0747, 0.4617, 0.4807], ["O", "1a", 0.1182, 0.1014, 0.8429], ["O", "1a", 0.2429, 0.0915, 0.15], ["O", "1a", 0.3156, 0.6946, 0.3733], ["O", "1a", 0.3365, 0.0354, 0.6746], ["O", "1a", 0.3484, 0.3841, 0.7747], ["O", "1a", 0.3763, 0.0557, 0.3737], ["O", "1a", 0.3811, 0.4014, 0.4774], ["O", "1a", 0.3889, 0.7389, 0.7761], ["O", "1a", 0.4806, 0.3534, 0.9989], ["O", "1a", 0.6022, 0.342, 0.3103], ["O", "1a", 0.6365, 0.9748, 0.6745], ["O", "1a", 0.6433, 0.1258, 0.9992], ["O", "1a", 0.6765, 0.9942, 0.3726], ["O", "1a", 0.6967, 0.3352, 0.6737], ["O", "1a", 0.7372, 0.7055, 0.3097], ["O", "1a", 0.7399, 0.859, 0.8425], ["O", "1a", 0.8481, 0.9055, 0.1501], ["O", "1a", 0.8699, 0.5141, 0.9981], ["O", "1a", 0.9664, 0.5717, 0.3103], ["O", "1a", 0.9825, 0.7221, 0.8435]], "relaxed_in": "r²SCAN+U (U = 1 eV on V)", "starting_structure": "a calculated one from the Alexandria database"}, "ground_state": {"method": "r²SCAN+U", "program": "dft", "energy_above_hull_meV_per_atom": 0, "magnetic_order": "ferromagnetic", "kind_of_order_is_decided_in_this_method": false}, "notes_on_the_results": {"notes": ["At Sb1 the calculation gives a contact hyperfine field of +1.3 T, counted as positive along the crystal's net spin moment.", "At Sb2 the calculation gives a contact hyperfine field of +11.6 T, counted as positive along the crystal's net spin moment.", "At Sb3 the calculation gives a contact hyperfine field of +4.3 T, counted as positive along the crystal's net spin moment.", "By Löwdin's projections, Sb1's valence shell holds 0.92 s and 1.65 p electrons, of which the p orbital along the axis of Vzz holds 0.55 electrons, and the two across it 0.55 each on average; Sb2's valence shell holds 0.91 s and 1.65 p electrons, of which the p orbital along the axis of Vzz holds 0.55 electrons, and the two across it 0.55 each on average; Sb3's valence shell holds 0.91 s and 1.65 p electrons, of which the p orbital along the axis of Vzz holds 0.55 electrons, and the two across it 0.55 each on average. These counts move charge from anions to cations, so they compare only between sites with like neighbours, and to about 0.03 electron. In our tests an imbalance of under 0.2 electron followed the gradient poorly. In a few test crystals an s electron was worth about −19 mm/s of shift, and a p electron +1.", "The remaining notes are on the crystal's structure and ground state.", "The crystal's structure is within 0.1 Å of space group R3.", "The crystal's relaxation began in space group R3 with 34 atoms in the primitive cell, and didn't keep that symmetry.", "The magnetic order is undecided, since the lowest states are too close to rank with confidence. The spins lie 8.3 Å or more apart and hardly couple, so they would be paramagnetic at all but the lowest temperatures.", "The electrons with a U may settle in several states, and this is the lowest that a search found in this cell."]}, "run_times": {"this_property": ["r²SCAN single point, 3 runs (34 atoms, spin-polarised): from 39 s (3×3×3 k-mesh) to 2.8 min (108 k-points) on 16 vCPUs (AMD EPYC), summing to 6.1 min.", "r²SCAN single point with electric field gradients (34 atoms, 108 k-points, spin-polarised): 2.3 min on 16 vCPUs (AMD EPYC).", "Together these used 2.2 vCPU-hours."]}}